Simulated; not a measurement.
{"formula": "Zn4O(AsO4)2", "space_group": "P2_1/c", "property": "a calculation that gave no result", "of": {"calculation": "the study of a defect", "settings": {"put": "Yb", "on": "Zn", "light": true}}, "method": {"name": "the study of a defect, for the crystal as relaxed in r²SCAN", "program": "VASP 6.6.1"}, "notes": ["The remaining notes are on the crystal's structure and ground state.", "The gap of an oxide of Zn, Cd, In or tetravalent Sn in r²SCAN is often half the real one."], "structure": {"cell": {"a": 9.798, "b": 8.184, "c": 10.41, "beta": 120.9}, "sites": [["Zn", "4e", 0.0162, 0.1927, 0.0059], ["Zn", "4e", 0.295, 0.7428, 0.9578], ["Zn", "4e", 0.3457, 0.1816, 0.5226], ["Zn", "4e", 0.3986, 0.0207, 0.8453], ["As", "4e", 0.0013, 0.5166, 0.2146], ["As", "4e", 0.3431, 0.5048, 0.7348], ["O", "4e", 0.022, 0.0001, 0.1363], ["O", "4e", 0.055, 0.6572, 0.8867], ["O", "4e", 0.1053, 0.1709, 0.4043], ["O", "4e", 0.1931, 0.5725, 0.2838], ["O", "4e", 0.2604, 0.6631, 0.6154], ["O", "4e", 0.278, 0.1799, 0.1547], ["O", "4e", 0.3246, 0.5244, 0.8869], ["O", "4e", 0.4545, 0.0147, 0.6927], ["O", "4e", 0.4947, 0.1742, 0.0087]], "relaxed_in": "r²SCAN", "starting_structure": "a measured one from the Crystallography Open Database"}, "ground_state": {"method": "r²SCAN", "program": "our DFT code", "energy_above_hull_meV_per_atom": 0, "magnetic_order": "none"}, "notes_on_the_results": {"notes": ["Its levels aren't settled, since at a charge of +2, +1, 0, −1 and −2 a run didn't finish or didn't settle."]}, "run_times": {"this_calculation": ["Our DFT code, r²SCAN single point (60 atoms, 16 k-points): 12 s on 16 vCPUs (AMD EPYC).", "Our DFT code, HSE06 single point with band energies (60 atoms, 20 k-points, bands at 1 k-point): 49 min on 32 vCPUs (AMD EPYC).", "Our DFT code, r²SCAN single point with band energies (60 atoms, 36 k-points, bands at 4 k-points): 19 s on 16 vCPUs (AMD EPYC).", "Our DFT code, r²SCAN DFPT Γ-point phonons, permittivity and Born charges with their ground state (60 atoms, 24 k-points, further k-points of its own for the field's response): 12 min on 16 vCPUs (AMD EPYC).", "pydefect, finite-size charge corrections, 6 runs: 3 to 4 s each on 4 vCPUs (AMD EPYC), summing to 19 s."]}}